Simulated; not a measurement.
{"title": "The residual resistivity of Al3Sc (L12) with Cu on sites of Al, 2.9 for each 100 of all its sites, which is 4% of its Al sites", "composition, at.%": {"Sc": 25.0, "Al": 72.1, "Cu": 2.9}, "the perfect crystal": "Al3Sc (L12), Pm-3m (221)", "series": ["The residual resistivity of Al3Sc (L12) with Cu on sites of Al", "The residual resistivity of Al3Sc (L12) with defects, about 3 for each 100 of all the crystal's sites", "The residual resistivity of aluminides with Cu on sites of Al, about 3 for each 100 of all the crystal's sites"], "method": "The Kubo–Greenwood formula, summed by our own script on the levels and velocities of plane-wave PAW DFT in VASP 6.6.1, in r²SCAN, PBEsol and LDA, all on structures that PBEsol relaxed at 400 eV on 2×2×2 k-points. Each method has one self-consistent run on each cell, on 8 other inequivalent k-points, at 400 eV, with a Gaussian smearing of 0.1 eV and the PBE PAW datasets Al, Sc_sv and Cu. The runs have no spin, and no moments were tried. A periodic cell conducts perfectly by itself, so each one's conductivity, as a mean over directions, was summed with an added scattering rate η of 0.1 to 0.5 eV (a Lorentzian's half width), and fitted to 1/(ρ + aη) + cη. The result is the cells' mean ρ, and the extrapolation is our own. The atoms are at rest, so it leaves out phonons, as well as grain boundaries, surfaces, spin–orbit coupling and localisation beyond the cell.", "structures found by": "Three supercells of different shapes each had 52 Sc and 156 Al sites. In each, 6 random Al atoms were replaced by Cu. Each cell was shaken and relaxed on the learned potential PET-MAD, and PBEsol then relaxed its atoms and its cell. The disorder is frozen in, and wasn't annealed. We didn't calculate whether the crystal would hold so much, or would hold it in this form, so a real film may instead have other defects, clusters or a second phase.", "our tests": "We compared about 680 of our results with about 3 defects for each 100 sites, in PBEsol, with the dilute limit by another method and program, which they needn't match exactly. In hosts with ample carriers, about 530 defects with no spin gave a median of 0.99 times that limit, with four fifths between 0.78 and 1.22 times, and all between 0.3 and 2.5. Another 70 weak scatterers, whose limit is under 5 µΩ·cm, gave 0.8 to 2.3 times, and 34 that were run with spin 0.2 to 1.9. In semimetals and other hosts with few carriers, 46 gave 0.1 to 3.3 times. That leaves out the cases that we call unresolved and ten whose guests lay in another place, and no larger amount was compared. The functionals share these errors, so their spread is no bound on them.", "lab check": "This method narrowly passed its lab check on crystals. r²SCAN (or PBEsol, for three with moments) was off by a factor of 1.32 on average, where our limit for passing is 1.35, against the measured residual resistivities of 21 crystals with 2 to 26% of vacancies or solutes. It gave 0.6 to 1.3 times the measured value, but 3.5 times for one nitride whose perfect crystal is unstable. It put in the right order all ten pairs that differ only in amount, and whose measured values differ by over 20%. None had interstitials or exchanged atoms, and none was of NiAl, TiN, Ru, Mo, Rh or Ir.", "results": {"r²SCAN": {"the residual resistivity, in µΩ·cm": 10.1, "the same from each cell alone, µΩ·cm": [11.2, 9.8, 9.3], "the same from η of 0.2 to 0.6 eV, µΩ·cm": 11.7, "the same for the perfect crystal, which should give zero, µΩ·cm": 0.2, "states at the Fermi level, per eV and atom": 0.3, "the perfect crystal's states there": 0.29}, "PBEsol": {"the residual resistivity, in µΩ·cm": 9.9, "the same from each cell alone, µΩ·cm": [10.9, 9.6, 9.3], "the same from η of 0.2 to 0.6 eV, µΩ·cm": 11.8, "the same for the perfect crystal, which should give zero, µΩ·cm": 0.3, "states at the Fermi level, per eV and atom": 0.32, "the perfect crystal's states there": 0.31}, "LDA": {"the residual resistivity, in µΩ·cm": 9.9, "the same from each cell alone, µΩ·cm": [10.8, 9.7, 9.3], "the same from η of 0.2 to 0.6 eV, µΩ·cm": 11.9, "the same for the perfect crystal, which should give zero, µΩ·cm": 0.3, "states at the Fermi level, per eV and atom": 0.32, "the perfect crystal's states there": 0.31}}, "the methods' range, as % of their mean": 2, "the resistivity over the number of defects for each 100 of all the sites, µΩ·cm": {"r²SCAN": 3.5, "PBEsol": 3.4, "LDA": 3.4}, "each element's rough share of the states at the Fermi level within the atoms' spheres, in r²SCAN, %": {"Sc": 70, "Al": 26, "Cu": 4}, "the relaxed cells, in PBEsol": {"density, g/cm³": 3.22, "the perfect crystal's density, g/cm³": 3.09, "swelling over the perfect crystal with as many sites, % by volume (unsure by 0.5 points or more)": -1.0, "the largest principal strain of any cell against the perfect crystal, at equal volumes, % (unsure by up to 2 points)": 0.2, "rms move of the atoms from their sites, Å": 0.04, "shortest and typical distance from an atom of the first element to the nearest of the second, Å": {"Cu–Cu": [2.9, 5.17], "Cu–Sc": [2.87, 2.89], "Cu–Al": [2.72, 2.78], "Sc–Sc": [4.0, 4.03], "Sc–Al": [2.8, 2.86], "Al–Al": [2.76, 2.86]}}, "the first cell": {"vectors, Å": [[0.003, 8.134, -12.17], [-0.001, 12.196, 8.11], [16.284, 0.001, -0.003]], "atoms, Å": [["Al", 16.29, 10.17, -10.15], ["Al", 2.03, 8.13, -10.14], ["Al", 2.03, 2.03, 0.0], ["Al", 16.28, 6.11, -2.03], ["Al", 2.03, 4.06, -2.03], ["Al", 2.03, 6.11, -4.04], ["Al", 16.28, 6.11, 2.02], ["Al", 2.03, 4.06, 2.03], ["Al", 2.03, 6.11, 0.0], ["Al", 0.0, 10.18, -6.08], ["Al", 2.03, 8.14, -6.08], ["Al", 2.03, 10.18, -8.1], ["Al", 0.02, 10.19, -1.93], ["Al", 2.02, 8.19, -1.97], ["Al", 2.02, 10.19, -4.05], ["Al", 16.26, 10.16, 1.98], ["Al", 2.03, 8.19, 1.97], ["Al", 16.23, 10.16, 6.02], ["Al", 2.03, 16.22, -6.05], ["Al", 2.02, 10.15, 4.06], ["Al", 0.04, 14.24, -6.03], ["Al", 2.03, 12.26, -6.03], ["Al", 2.04, 6.11, 4.03], ["Al", 1.97, 12.31, -2.06], ["Al", 16.28, 14.22, 2.01], ["Al", 2.03, 12.13, 1.97], ["Al", 1.98, 14.22, -0.03], ["Al", 16.28, 2.02, -2.04], ["Al", 2.03, 12.18, 6.07], ["Al", 2.03, 14.22, 4.04], ["Al", 0.01, 18.27, -2.04], ["Al", 1.96, 16.09, -2.11], ["Al", 2.02, 18.27, -4.07], ["Al", 16.28, 6.11, -6.08], ["Al", 2.03, 4.07, -6.09], ["Al", 2.03, 6.09, -8.13], ["Al", 4.07, 10.17, -10.14], ["Al", 6.1, 8.13, -10.14], ["Al", 6.1, 2.03, -0.01], ["Al", 4.06, 6.1, -2.03], ["Al", 6.11, 4.06, -2.03], ["Al", 6.1, 6.11, -4.06], ["Al", 4.07, 6.1, 2.03], ["Al", 6.1, 4.07, 2.03], ["Al", 6.11, 6.09, 0.0], ["Al", 4.06, 10.17, -6.08], ["Al", 6.1, 8.14, -6.08], ["Al", 6.11, 10.17, -8.11], ["Al", 3.98, 10.19, -1.97], ["Al", 6.1, 8.15, -2.03], ["Al", 6.11, 10.16, -4.03], ["Al", 4.02, 10.16, 1.96], ["Al", 6.1, 8.14, 2.02], ["Al", 6.1, 10.17, -0.01], ["Al", 4.07, 10.16, 6.07], ["Al", 6.1, 16.26, -6.09], ["Al", 6.1, 10.16, 4.03], ["Al", 4.02, 14.23, -6.04], ["Al", 6.1, 12.2, -6.08], ["Al", 6.1, 14.23, -8.11], ["Al", 4.03, 14.23, -2.09], ["Al", 6.1, 12.19, -2.03], ["Al", 6.1, 14.23, -4.06], ["Al", 4.05, 14.23, 2.01], ["Al", 6.09, 12.19, 2.01], ["Al", 6.09, 14.24, -0.02], ["Al", 4.07, 2.02, -2.04], ["Al", 6.11, 12.19, 6.07], ["Al", 6.1, 14.22, 4.05], ["Al", 4.05, 18.28, -2.04], ["Al", 6.1, 16.26, -2.04], ["Al", 6.11, 18.3, -4.06], ["Al", 4.06, 6.1, -6.08], ["Al", 6.1, 16.26, 2.02], ["Al", 6.1, 6.1, -8.11], ["Al", 8.15, 10.16, -10.14], ["Al", 10.19, 8.13, -10.15], ["Al", 10.18, 2.03, -0.01], ["Al", 8.15, 6.1, -2.03], ["Al", 10.18, 4.06, -2.04], ["Al", 10.18, 6.11, -4.04], ["Al", 8.14, 6.1, 2.02], ["Al", 10.18, 4.07, 2.03], ["Al", 10.18, 6.11, 0.0], ["Al", 8.15, 10.17, -6.08], ["Al", 10.19, 8.14, -6.08], ["Al", 10.18, 10.17, -8.11], ["Al", 8.19, 10.17, -1.97], ["Al", 10.19, 8.2, -1.97], ["Al", 10.2, 10.17, -4.05], ["Al", 8.18, 10.16, 1.96], ["Al", 10.18, 8.2, 1.97], ["Al", 8.14, 10.16, 6.07], ["Al", 10.19, 16.26, -6.09], ["Al", 10.2, 10.16, 4.05], ["Al", 8.15, 14.23, -6.09], ["Al", 10.19, 12.21, -6.08], ["Al", 10.18, 6.11, 4.05], ["Al", 8.15, 14.23, -2.03], ["Al", 10.19, 12.14, -1.97], ["Al", 10.19, 14.22, -4.05], ["Al", 8.14, 14.23, 2.02], ["Al", 10.19, 12.13, 1.96], ["Al", 10.18, 14.22, 0.0], ["Al", 8.14, 2.03, -2.04], ["Al", 10.19, 12.19, 6.07], ["Al", 10.18, 14.22, 4.03], ["Al", 8.15, 18.3, -2.04], ["Al", 10.19, 16.26, -2.03], ["Al", 10.2, 18.29, -4.08], ["Al", 8.14, 6.11, -6.08], ["Al", 10.18, 4.07, -6.09], ["Al", 10.19, 6.1, -8.11], ["Al", 12.22, 10.16, -10.15], ["Al", 14.26, 8.13, -10.15], ["Al", 14.25, 2.02, -0.02], ["Al", 12.22, 6.11, -2.03], ["Al", 14.25, 4.06, -2.03], ["Al", 14.25, 6.12, -4.05], ["Al", 12.22, 6.11, 2.02], ["Al", 14.25, 4.06, 2.03], ["Al", 14.25, 6.11, 0.01], ["Al", 12.22, 10.17, -6.08], ["Al", 14.25, 8.14, -6.08], ["Al", 14.26, 10.17, -8.11], ["Al", 12.23, 10.18, -1.92], ["Al", 14.26, 8.21, -1.97], ["Al", 14.25, 10.18, -4.04], ["Al", 12.24, 10.16, 1.96], ["Al", 14.25, 8.26, 2.03], ["Al", 12.26, 10.16, 6.02], ["Al", 14.26, 16.31, -6.14], ["Al", 12.23, 14.24, -6.08], ["Al", 14.26, 12.21, -6.07], ["Al", 14.26, 6.12, 4.05], ["Al", 12.21, 14.22, -2.03], ["Al", 14.3, 12.18, -1.98], ["Al", 14.31, 14.22, -4.0], ["Al", 12.23, 14.22, 2.02], ["Al", 14.26, 12.07, 2.02], ["Al", 14.3, 14.22, -0.05], ["Al", 12.22, 2.02, -2.04], ["Al", 14.25, 12.14, 6.01], ["Al", 14.25, 14.2, 4.04], ["Al", 12.23, 18.29, -2.03], ["Al", 14.31, 16.21, -2.03], ["Al", 14.25, 18.29, -4.05], ["Al", 12.22, 6.11, -6.08], ["Al", 14.26, 4.07, -6.09], ["Al", 14.26, 6.1, -8.11], ["Sc", 16.28, 20.32, -4.07], ["Sc", 16.28, 4.06, -4.06], ["Sc", 16.28, 4.07, -0.01], ["Sc", 0.0, 8.13, -8.11], ["Sc", 0.0, 8.15, -4.04], ["Sc", 16.28, 8.11, 0.01], ["Sc", 0.02, 8.12, 4.05], ["Sc", 0.01, 12.21, -8.11], ["Sc", 16.27, 12.18, -4.05], ["Sc", 0.0, 12.2, 0.02], ["Sc", 0.02, 12.2, 4.03], ["Sc", 16.26, 16.29, -4.09], ["Sc", 0.01, 16.28, 0.02], ["Sc", 4.07, 20.32, -4.06], ["Sc", 4.07, 4.07, -4.06], ["Sc", 4.07, 4.06, -0.01], ["Sc", 4.07, 8.13, -8.11], ["Sc", 4.06, 8.15, -4.04], ["Sc", 4.09, 8.11, 0.0], ["Sc", 4.06, 8.13, 4.05], ["Sc", 4.07, 12.2, -8.11], ["Sc", 4.08, 12.18, -4.05], ["Sc", 4.07, 12.23, -0.02], ["Sc", 4.06, 12.19, 4.04], ["Sc", 4.09, 16.28, -4.06], ["Sc", 4.05, 16.25, -0.02], ["Sc", 8.15, 20.32, -4.06], ["Sc", 8.14, 4.07, -4.06], ["Sc", 8.14, 4.07, -0.01], ["Sc", 8.15, 8.13, -8.11], ["Sc", 8.15, 8.14, -4.05], ["Sc", 8.12, 8.11, 0.0], ["Sc", 8.15, 8.14, 4.04], ["Sc", 8.15, 12.2, -8.11], ["Sc", 8.15, 12.2, -4.05], ["Sc", 8.12, 12.22, -0.01], ["Sc", 8.15, 12.19, 4.03], ["Sc", 8.15, 16.26, -4.06], ["Sc", 8.14, 16.27, 0.0], ["Sc", 12.22, 12.19, 8.1], ["Sc", 12.22, 4.06, -4.06], ["Sc", 12.22, 4.07, 0.0], ["Sc", 12.22, 8.13, -8.11], ["Sc", 12.22, 8.15, -4.04], ["Sc", 12.23, 8.1, 0.01], ["Sc", 12.2, 8.12, 4.03], ["Sc", 12.22, 12.21, -8.11], ["Sc", 12.23, 12.2, -4.04], ["Sc", 12.24, 12.23, 0.0], ["Sc", 12.2, 12.2, 4.02], ["Sc", 12.23, 16.26, -4.06], ["Sc", 12.22, 16.26, -0.01], ["Cu", 2.01, 10.16, 0.01], ["Cu", 16.26, 14.23, -2.03], ["Cu", 2.03, 14.22, -4.09], ["Cu", 10.2, 10.17, -0.01], ["Cu", 14.25, 10.17, -0.02], ["Cu", 14.25, 10.16, 4.07]]}, "run_times": ["relaxations with the learned potential PET-MAD, and not DFT, 4 runs (208 atoms): 37 to 47 s each on 4 vCPUs (AMD EPYC).", "PBEsol relaxation, in VASP, 4 runs (208 atoms): 578 to 1,178 s each on 32 vCPUs (AMD EPYC, Intel Xeon).", "r²SCAN single point with optical matrix elements, in VASP, 6 runs (208 atoms): 1,644 to 3,729 s each on 32 vCPUs (AMD EPYC, Intel Xeon).", "PBEsol single point with optical matrix elements, in VASP, 6 runs (208 atoms): 1,026 to 2,054 s each on 32 vCPUs (AMD EPYC, Intel Xeon).", "LDA single point with optical matrix elements, in VASP, 6 runs (208 atoms): 1,186 to 2,736 s each on 32 vCPUs (AMD EPYC, Intel Xeon)."]}